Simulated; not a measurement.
{"formula": "CaTi(BO3)2", "space_group": "R-3", "property": "band gap under pressure", "method": {"name": "r²SCAN, from cells of slightly less and more volume with the shape and atoms relaxed, at 0 K", "program": "dft", "known_error": "In our tests of r²SCAN on nine mostly stiff crystals without moments, the gap's dE/d ln V was on average 1.0 eV from the measured one and its dE/dP 7 meV per GPa, though a soft crystal's error per GPa can be many times that."}, "notes": ["The remaining notes are on the crystal's structure and ground state.", "In a wide-gap oxide of Ti, V, Nb, Ta, Mo or W, the gap in r²SCAN is typically 0 to 15% below the measured edge of absorption, by our tests."], "structure": {"cell": {"a": 4.816, "c": 15.602}, "sites": [["Ca", "3a", 0, 0, 0], ["Ti", "3b", 0, 0, 0.5], ["B", "6c", 0, 0, 0.2385], ["O", "18f", 0.0273, 0.4082, 0.9071]], "relaxed_in": "r²SCAN", "starting_structure": "a calculated one, made by putting other elements into a structure from the Materials Project or the Crystallography Open Database and relaxing it with the learned potential PET-OMat"}, "values": {"gap_slope_with_pressure_meV_per_GPa": 21.9, "gap_slope_with_log_volume_eV": -2.71, "least_direct_gap_slope_with_log_volume_eV": -2.71, "hydrostatic_bulk_modulus_GPa": 123}, "ground_state": {"method": "r²SCAN", "program": "dft", "energy_above_hull_meV_per_atom": 7, "band_gap_eV": 3.56, "magnetic_order": "none"}, "notes_on_the_results": {"notes": ["With 2% less and more volume (steps of 0.02 in ln V), and the shape and atoms relaxed, the pressure changes by +2.60 and −2.34 GPa, which is a bulk modulus of 123 GPa. Each 1% of volume changes a by 0.18% and c by 0.64%.", "The r²SCAN gap changes by +55 meV when squeezed and by −53 meV when stretched, so dE/d ln V is −2.71 eV and dE/dP is 21.9 meV per GPa.", "The gap stays direct, so the least direct gap has nearly the same slope."]}, "run_times": {"this_property": ["r²SCAN relaxation in a fixed cell, 5 runs (10 atoms, 432 k-points): from 7 s (1 step) to 14 s (4 steps) on 16 vCPUs (AMD EPYC), summing to 52 s.", "r²SCAN single point with band energies, 3 runs (10 atoms, bands at 50 k-points): from 8 s (100 k-points) to 14 s (98 k-points) on 4 vCPUs (AMD EPYC), summing to 30 s.", "Together these used 16 vCPU-minutes."]}}